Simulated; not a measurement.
{"formula": "BaPt2In", "space_group": "R-3m", "property": "orbital make-up of the electronic states", "method": {"name": "r²SCAN, with Löwdin's projections of the states", "program": "our DFT code", "known_error": "In our tests on 61 crystals, our DFT code and VASP agreed within 0.05 eV on a centre and 1 point on a share nine times in ten, but another choice of orbitals often changes a share by 10 to 60% of itself, and typically moves a centre by 0.1 eV, or by 0.3 for an early metal's d and 0.7 for a metal's p."}, "notes": ["Our DFT code projects the states on free atoms' orbitals, made orthogonal by Löwdin's method, and our own script averages over energy, so counts and shares are approximate.", "A shell's centre is the mean energy of the middle 80% of its filled states, over all its element's atoms, and its marks are the means around their 10% and 90% points. Its count includes its share of the bonds, so a formally empty shell has one too.", "Energies are from the Fermi level, and states are counted down to −12 eV, or −17 for Ba 5p, In 5s and In 5p. A shell may have gaps between its marks, so its centre is a mean and needn't be a level. Weight in a distant band can pull a mark far out, and the centre too.", "Densities of states are of both spins, and are converged to about 5%, except beside narrow peaks and in dips. Those at the Fermi level are averaged over about 0.1 eV, so beside a steep edge they take in its tail.", "The rest of the states lies in shells that aren't named, such as most elements' outer s, or in no orbital, as between the atoms. Most metals' empty p shells aren't projected on, so their neighbours' counts and shares take in part of that weight.", "The empty d shell of Ba is projected on for the shares, and not for the counts.", "The d shell of Ba is wide enough to take in part of the neighbours' states, so its weight at the Fermi level can be too high.", "These states are calculated without spin–orbit coupling, which would split Ba 5p, In 5p and Pt 5d."], "values": {"filled_shells": {"Ba 5p": {"electrons_per_atom": 6.0, "centre_eV": -13.57, "lower_mark_eV": -13.7, "upper_mark_eV": -13.2}, "Pt 5d": {"electrons_per_atom": 9.2, "centre_eV": -2.81, "lower_mark_eV": -4.5, "upper_mark_eV": -1.4}, "In 5s": {"electrons_per_atom": 1.3, "centre_eV": -6.17, "lower_mark_eV": -7.9, "upper_mark_eV": -1.6}, "In 5p": {"electrons_per_atom": 2.3, "centre_eV": -3.16, "lower_mark_eV": -6.4, "upper_mark_eV": -0.5}}, "states_at_the_fermi_level_per_eV_per_atom": 0.37, "mean_states_per_eV_per_atom_in_ranges_from_the_fermi_level": {"−1.5 to 0 eV": 0.63, "−0.3 to 0 eV": 0.36, "0 to 0.3 eV": 0.37, "0 to 1.5 eV": 0.46}, "shares_at_the_fermi_level_percent": {"Pt 5d": 31, "In 5p": 27, "Ba 5d": 19, "In 5s": 4, "the rest": 19}, "states_at_the_fermi_level_per_eV_per_atom_of_its_element": {"Ba 5d": 0.28, "Pt 5d": 0.23, "In 5s": 0.06, "In 5p": 0.41}}, "structure": {"cell": {"a": 4.654, "c": 16.578}, "sites": [["Ba", "3a", 0, 0, 0], ["Pt", "6c", 0, 0, 0.1947], ["In", "3b", 0, 0, 0.5]], "relaxed_in": "r²SCAN", "starting_structure": "a calculated one from the Alexandria database"}, "ground_state": {"method": "r²SCAN", "program": "our DFT code", "energy_above_hull_meV_per_atom": 27, "magnetic_order": "none"}, "notes_on_the_results": {"notes": ["Within 1.5 eV of the Fermi level the density of states, per eV and atom and averaged over about 0.1 eV, is highest (2.62) at the lower end of that range. Within 1.5 eV of the Fermi level it is lowest (0.32) at −0.30 eV."]}, "run_times": {"this_property": ["Our DFT code, r²SCAN single point with density of states, 2 runs (4 atoms, 9×9×9 k-mesh, 17×17×17 k-mesh for the density of states): 14 s each on 16 vCPUs (AMD EPYC).", "Of these, the runs added for the analysis of the shells (methods run: r²SCAN) used 3.7 vCPU-minutes.", "Of these, the runs added for the analysis of the Fermi level (methods run: r²SCAN) used 3.7 vCPU-minutes.", "A calculation may also rest on runs that weren't added for it."]}}